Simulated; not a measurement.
{"material": "amorphous Hf₅₁Ti₂₅Al₂₄ oxide", "family": "amorphous high-κ oxides", "design": {"base": "Hf", "second": "Al", "second_percent": 24, "third": "Ti", "third_percent": 25, "fourth": null, "fourth_percent": 0, "nitrogen": 0}, "nominal_atomic_percent": {"Al": 8.33, "Hf": 17.71, "O": 65.28, "Ti": 8.68}, "method": "One cell of this glass, which learned potentials quenched from the melt and DFT then relaxed. One cell's values scatter about the glass's. Springs kept the hot anions from pairing. So fast a quench leaves more disorder than a real glass has, and the composition may really crystallise or unmix. VASP then calculated the cells in r²SCAN+rVV10 at one k-point, without spin. A cell counts as relaxed if no force is over 0.15 eV/Å. A learned potential proposes how the ions follow a strain or a field, and directions in which it slides are pinned. That can leave one cell's modulus a fifth too high. The moduli are Voigt's averages, an upper bound. Neighbours are counted within 1.32 times the cation's usual distance to its three nearest anions, and their means are over the cations. The mean bond length averages each kind of bond's median. The formation energy is from the elements' crystals and molecules, whose runs had their own cutoff and k-meshes, with no correction. The electrons' responses are plain r²SCAN's. The spectrum is of independent electrons on a finer mesh, with the empty bands raised by HSE06's shift. Tauc's line is fitted where α is 30,000 to 200,000 per cm, and no gap is given where it ends well below the cells' lowest transitions. The index is at 633 nm, from ε∞ in a finite field, with that spectrum's dispersion.", "check_against_measurements": {"summary": "Against measurements on dense films and bulk glasses of oxides and oxynitrides, this method's mean error, and its root-mean-square error in a change, were: density 1% low and 5% (45 cases); Young's modulus 18% low and 21% (29 cases); index 1% high and 3% (34 cases); dielectric constant κ 3% low and 37% (76 cases); Tauc gap 13% low and 23% (31 cases, and 1 with no value). Over amorphous materials of all sorts, they were 1% high and 2% for 50 bond lengths, and 1% high and 13% for 53 coordination numbers. No formation energy or thermal conductivity was compared.", "properties": {"density": {"bar": "met", "least_change_taken_as_resolved": "12%"}, "Young's modulus": {"bar": "missed, with an error in a change of 21% (23% among films), against a bar of 11% and 64% for predicting no change", "least_change_taken_as_resolved": "26%"}, "refractive index": {"bar": "missed, with an error in a change of 4.1% among films, against a bar of 3.5% and 19% for predicting no change", "least_change_taken_as_resolved": "7%"}, "dielectric constant κ": {"bar": "missed, with an error in a change of 37% (45% among films), against a bar of 15% and 90% for predicting no change", "least_change_taken_as_resolved": "57%"}, "Tauc gap": {"bar": "missed, with an error in a change of 23%, against a bar of 9% and 39% for predicting no change", "least_change_taken_as_resolved": "26%"}, "mean bond length": {"bar": "missed, with an error in a change of 2.7% among films, against a bar of 2% and 22% for predicting no change", "least_change_taken_as_resolved": "4%"}, "mean coordination number": {"bar": "missed, with an error in a change of 13% (15% among films), against a bar of 10% and 69% for predicting no change", "least_change_taken_as_resolved": "17%"}}}, "atoms_in_the_cell": {"Al": 10, "Hf": 18, "O": 67, "Ti": 8}, "density_g_per_cm3": 6.783, "youngs_modulus_gpa": 147.513, "mean_coordination": 5.944, "mean_bond_length_angstrom": 2.017, "formation_energy_ev_per_atom": -3.517, "static_dielectric_constant": 15.917, "refractive_index": 2.055, "tauc_gap_ev": 4.367, "bulk_modulus_gpa": 133.283, "shear_modulus_gpa": 56.066, "electronic_dielectric_constant": 4.081, "hse06_gap_between_levels_at_gamma_ev": 4.254, "failures": [], "structure_from_the_learned_potential": {"cubic_cell_side_angstrom": 10.663, "positions_angstrom": {"Al": [[2.842, 0.764, 1.933], [5.832, 1.395, 0.597], [3.313, 5.506, 8.388], [3.75, 8.545, 2.232], [8.469, 0.177, 0.941], [9.538, 7.794, 0.655], [4.879, 2.67, 5.159], [6.66, 4.431, 3.27], [0.336, 1.662, 1.453], [7.242, 5.97, 0.599]], "Hf": [[2.033, 9.999, 9.803], [5.808, 3.148, 8.535], [9.924, 6.808, 5.62], [6.285, 5.838, 5.863], [9.603, 9.224, 8.762], [3.027, 4.152, 3.051], [6.809, 8.131, 3.022], [7.681, 9.388, 6.077], [0.245, 2.024, 9.127], [9.947, 9.761, 3.644], [8.63, 4.548, 8.08], [8.318, 3.273, 0.266], [7.503, 1.108, 3.628], [3.478, 0.994, 7.531], [0.873, 4.605, 0.512], [4.525, 9.872, 4.757], [9.924, 4.104, 3.588], [2.462, 6.572, 5.685]], "O": [[4.786, 2.492, 6.891], [3.191, 0.5, 5.593], [0.197, 0.072, 8.663], [1.12, 4.865, 2.632], [0.867, 8.447, 9.525], [10.324, 5.528, 7.53], [9.98, 3.343, 1.707], [6.355, 7.794, 6.52], [7.917, 7.37, 1.322], [5.846, 8.652, 9.123], [4.288, 4.309, 9.24], [7.873, 9.942, 2.45], [1.769, 1.99, 2.732], [10.602, 6.357, 0.927], [6.511, 9.697, 4.415], [7.366, 1.694, 1.597], [3.271, 2.839, 4.514], [5.649, 1.338, 4.321], [9.517, 1.471, 10.633], [10.097, 3.046, 7.502], [1.196, 2.646, 0.154], [5.471, 8.409, 1.424], [3.39, 8.985, 0.364], [1.479, 0.206, 0.917], [9.78, 0.706, 2.383], [5.523, 10.13, 6.869], [9.136, 9.452, 0.036], [4.268, 1.381, 1.226], [1.206, 7.359, 7.146], [5.129, 1.191, 8.986], [9.617, 6.028, 3.65], [0.682, 5.266, 5.26], [6.579, 4.64, 7.495], [6.716, 6.197, 3.813], [4.775, 8.136, 3.68], [7.956, 10.308, 7.986], [0.299, 2.875, 4.849], [8.04, 3.178, 3.814], [2.969, 4.496, 0.947], [2.269, 1.3, 9.068], [3.41, 10.14, 3.003], [4.342, 6.265, 6.831], [1.798, 2.205, 6.724], [5.034, 4.125, 2.371], [9.312, 8.395, 6.898], [3.536, 8.452, 5.935], [7.761, 5.11, 9.86], [8.638, 8.286, 4.507], [8.686, 0.259, 5.022], [6.004, 3.084, 10.654], [2.369, 4.847, 7.021], [10.409, 8.473, 2.156], [0.8, 0.04, 4.521], [7.785, 2.744, 8.855], [1.741, 5.535, 9.483], [9.449, 7.25, 9.43], [7.53, 4.615, 1.683], [0.858, 7.705, 4.487], [6.838, 0.114, 10.512], [9.977, 4.001, 9.829], [3.809, 7.148, 8.991], [3.404, 9.724, 8.286], [5.457, 6.11, 0.331], [5.794, 4.112, 4.86], [3.307, 5.671, 4.176], [8.307, 5.613, 6.126], [2.401, 7.385, 2.209]], "Ti": [[0.827, 3.856, 6.513], [4.587, 8.199, 7.425], [0.761, 6.945, 2.716], [4.706, 4.418, 0.528], [4.782, 7.917, 10.423], [6.298, 10.415, 8.761], [1.695, 1.542, 4.819], [0.542, 6.729, 8.718]]}}, "structure_relaxed_by_dft": {"cubic_cell_side_angstrom": 10.652, "positions_angstrom": {"Al": [[2.837, 0.782, 1.936], [5.835, 1.391, 0.595], [3.325, 5.489, 8.406], [3.723, 8.522, 2.25], [8.485, 0.155, 0.948], [9.492, 7.765, 0.607], [4.878, 2.658, 5.156], [6.649, 4.396, 3.281], [0.326, 1.637, 1.446], [7.22, 5.931, 0.626]], "Hf": [[2.03, 9.994, 9.794], [5.827, 3.15, 8.519], [9.906, 6.831, 5.609], [6.297, 5.826, 5.859], [9.6, 9.221, 8.725], [3.01, 4.173, 3.054], [6.804, 8.112, 3.033], [7.651, 9.385, 6.074], [0.264, 2.03, 9.101], [9.978, 9.669, 3.684], [8.638, 4.561, 8.088], [8.32, 3.248, 0.266], [7.503, 1.05, 3.618], [3.481, 1.006, 7.54], [0.875, 4.598, 0.503], [4.519, 9.886, 4.75], [9.884, 4.082, 3.549], [2.533, 6.554, 5.714]], "O": [[4.804, 2.48, 6.888], [3.192, 0.528, 5.599], [0.218, 0.074, 8.652], [1.103, 4.854, 2.618], [0.856, 8.436, 9.495], [10.354, 5.509, 7.484], [9.961, 3.314, 1.691], [6.355, 7.778, 6.524], [7.888, 7.347, 1.316], [5.831, 8.645, 9.132], [4.287, 4.279, 9.242], [7.844, 9.91, 2.435], [1.763, 2.0, 2.739], [10.553, 6.335, 0.914], [6.503, 9.708, 4.404], [7.377, 1.68, 1.593], [3.272, 2.868, 4.52], [5.632, 1.322, 4.316], [9.521, 1.452, 10.617], [10.094, 3.068, 7.48], [1.193, 2.643, 0.159], [5.444, 8.377, 1.433], [3.358, 8.937, 0.372], [1.486, 0.206, 0.918], [9.782, 0.647, 2.375], [5.526, 10.11, 6.862], [9.093, 9.422, 10.646], [4.257, 1.389, 1.201], [1.201, 7.388, 7.094], [5.129, 1.188, 8.986], [9.62, 6.011, 3.632], [0.773, 5.391, 5.245], [6.581, 4.677, 7.52], [6.7, 6.169, 3.803], [4.768, 8.138, 3.695], [7.943, 10.286, 7.981], [0.323, 2.969, 4.846], [8.029, 3.141, 3.817], [2.963, 4.507, 0.952], [2.28, 1.296, 9.085], [3.409, 10.14, 2.993], [4.353, 6.247, 6.833], [1.783, 2.237, 6.749], [5.027, 4.077, 2.379], [9.299, 8.399, 6.868], [3.55, 8.449, 5.948], [7.777, 5.094, 9.882], [8.558, 8.241, 4.501], [8.695, 0.215, 5.007], [6.03, 3.068, 10.636], [2.393, 4.854, 7.025], [10.343, 8.462, 2.085], [0.787, 0.106, 4.53], [7.803, 2.741, 8.83], [1.744, 5.537, 9.465], [9.437, 7.221, 9.366], [7.532, 4.582, 1.706], [0.631, 7.915, 4.403], [6.842, 0.113, 10.506], [9.982, 3.989, 9.8], [3.815, 7.134, 8.976], [3.421, 9.72, 8.294], [5.441, 6.069, 0.344], [5.809, 4.091, 4.881], [3.356, 5.688, 4.172], [8.319, 5.596, 6.11], [2.35, 7.392, 2.281]], "Ti": [[0.819, 3.918, 6.501], [4.61, 8.198, 7.431], [0.673, 6.946, 2.708], [4.695, 4.375, 0.534], [4.768, 7.893, 10.432], [6.294, 10.407, 8.77], [1.7, 1.575, 4.838], [0.561, 6.738, 8.671]]}}, "run_times": ["melt and quench on the learned potential PET-MAD-S 1.6 (with VASP's single points, to correct its pressure), 6 runs (101 to 103 atoms): 4,138 to 8,704 s each on 4 vCPUs (AMD EPYC, Intel Xeon).", "r²SCAN+rVV10 relaxation in VASP, 6 runs (101 to 103 atoms): 430 to 1,367 s each on 16 vCPUs (AMD EPYC).", "r²SCAN response to a field in VASP, 4 runs (101 to 103 atoms): 898 to 1,822 s each on 16 vCPUs (AMD EPYC, Intel Xeon).", "r²SCAN+rVV10 force constants in VASP, 4 runs (101 to 103 atoms): 430 to 1,225 s each on 16 vCPUs (AMD EPYC, Intel Xeon).", "r²SCAN+rVV10 elastic constants in VASP, 5 runs (101 to 103 atoms): 969 to 1,573 s each on 16 vCPUs (AMD EPYC, Intel Xeon).", "HSE06 levels in VASP, 4 runs (101 to 103 atoms): 158 to 269 s each on 16 vCPUs (AMD EPYC, Intel Xeon).", "r²SCAN optical spectrum in VASP, 4 runs (101 to 103 atoms): 583 to 1,391 s each on 16 vCPUs (AMD EPYC, Intel Xeon).", "r²SCAN+rVV10 elastic constants in VASP, with no result: 1,074 s on 16 vCPUs (Intel Xeon)."]}